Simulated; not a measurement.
{"formula": "HfNbB4", "space_group": "Immm", "property": "plasma frequency and Fermi velocity", "method": {"name": "r²SCAN", "program": "The DFT code and BoltzTraP2 26.3.1", "known_error": "In our tests on 28 metals, its plasma frequencies missed the measured ones by 13% in the median and were mostly too high, most of all in the magnets Fe and FeSn, at 1.7 and 2.6 times the measured."}, "notes": ["BoltzTraP2 interpolated the bands from 561 irreducible k-points. The sums over the Fermi surface are at 300 K, without spin–orbit coupling. The plasma frequency is Drude's, unscreened. All electrons are taken to have one mean free path λ, which isn't calculated. Correlations that make electrons heavier are left out."], "structure": {"cell": {"a": 3.123, "b": 5.393, "c": 6.796}, "sites": [["Hf", "2a", 0, 0, 0], ["Nb", "2c", 0.5, 0.5, 0], ["B", "8l", 0, 0.3337, 0.2499]], "relaxed_in": "r²SCAN", "starting_structure": "a calculated one from the Materials Project"}, "values": {"plasma_frequency_eV": 6.63, "rms_fermi_velocity_1e5_m_per_s": 8.21, "resistivity_times_mean_free_path_1e-16_ohm_m2": 9.79, "lowest_plasma_frequency_eV": 6.11, "highest_plasma_frequency_eV": 7.0, "resistivity_times_mean_free_path_along_best_axis_1e-16_ohm_m2": 9.1, "resistivity_times_mean_free_path_along_worst_axis_1e-16_ohm_m2": 10.9}, "ground_state": {"method": "r²SCAN", "program": "dft", "energy_above_hull_meV_per_atom": 0, "magnetic_order": "none"}, "notes_on_the_results": {"notes": ["The plasma frequency is 7.00 eV along b, 6.76 along c and 6.11 along a, with a root mean square of 6.63. On their own k-mesh, these sums have 0.24 states per eV and atom at the Fermi level.", "The resistivity times λ is 9.10 × 10⁻¹⁶ Ω m² along b, 9.53 along c and 10.9 along a, with a harmonic mean of 9.79."]}, "run_times": {"this_property": ["r²SCAN single point with band energies, 2 runs (6 atoms, 864 k-points): 10 s (bands at 200 k-points) and 16 s (bands at 320 k-points) on 4 vCPUs (AMD EPYC).", "r²SCAN single point with band energies (6 atoms, 864 k-points, bands at 561 k-points): 7 s on 16 vCPUs (AMD EPYC).", "BoltzTraP2, band interpolation and Boltzmann transport, 2 runs (6 atoms): 8 s (3 bands, 200 irreducible k-points) and 9 s (4 bands, 561 irreducible k-points) on 4 vCPUs (Intel Xeon).", "Together these used 4.7 vCPU-minutes."]}}